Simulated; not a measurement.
{"formula": "Zr2CoCu", "space_group": "Amm2", "property": "relaxed structure and formation energy", "method": {"name": "r²SCAN", "program": "dft", "known_error": "On magnetic metals in our tests, it missed measured formation enthalpies by 0.08 eV per atom and volumes by 2% on average. Its competing phases and elements may have used any of our builds. Put on one zero, their energies agreed within 0.13 meV per atom in nine of ten, but about one magnetic run in fifty ended in another state."}, "notes": ["A learned potential took the relaxation's first steps, and DFT finished it. No distortion of lower symmetry was looked for, except any that an order of spins or orbitals brings, so the crystal may be unstable against one.", "The hull is built from a list of measured and predicted phases of these elements, in the same method. Most of those were relaxed by a learned potential and then loosely by DFT, which in a few left the potential's cell as it was.", "In our tests the cohesive energies of 22 transition metals missed by 0.4 eV per atom on average, and a compound carries its elements' errors in proportion.", "The states at the Fermi level are averaged over about 0.1 eV.", "A label such as Zr1 counts that element's sites, in the structure's order.", "The formation energy is relative to ω-Zr (lower in r²SCAN than its usual form), ferromagnetic fcc Co (lower in r²SCAN than its usual form) and fcc Cu.", "r²SCAN puts the magnetic metals Cr, Fe and Co too low in energy beside many of their compounds, so one that has been made can seem unstable, most of all where that element is among its competing phases. In our tests, the formation energies of CoSb, Co₂P, Zr₂Co, HfCo₂, FeGe, FeSi and Cr₃Si lay about 0.1 to 0.2 eV per atom above measured ones, but those of Pt's alloys with Cr or Fe (CrPt₃, FePt, FePt₃ and Fe₃Pt) lay about as far below.", "r²SCAN can give a metal moments that are too large, or that the real one lacks, and can choose the wrong order."], "caution": "Some of these results are doubtful; see the notes after them.", "values": {"formation_energy_eV_per_atom": -0.197, "energy_above_hull_meV_per_atom": 44, "cohesive_energy_eV_per_atom": 5.2, "band_gap_eV": 0.0, "states_at_fermi_level_per_eV_per_atom": 0.59, "unenhanced_sommerfeld_coefficient_mJ_per_K2_per_mol_of_atoms": 1.39, "density_g_per_cm3": 7.44, "volume_Å3_per_atom": 17.01, "magnetic_order": "antiferromagnetic", "kind_of_order_is_decided_in_this_method": true, "net_moment_μB_per_formula_unit": 0.0, "dimensions_of_bonding": 3, "is_polar": true, "nearest_neighbours_Å": {"Co–Cu": 2.65, "Zr–Co": 2.71, "Zr–Cu": 2.71}, "neighbours": {"Zr1": "4 Cu at 2.71 Å, 3 Co (2 at 2.76 and 1 at 2.78 Å) and 8 Zr (2 at 3.25, 4 at 3.44 and 2 at 3.50 Å)", "Zr2": "4 Co at 2.71 Å, 3 Cu (2 at 2.74 and 1 at 2.80 Å) and 8 Zr (2 at 3.25, 4 at 3.44 and 2 at 3.50 Å)", "Co": "2 Cu at 2.65 Å and 7 Zr (4 at 2.71, 2 at 2.76 and 1 at 2.78 Å)", "Cu": "2 Co at 2.65 Å and 7 Zr (4 at 2.71, 2 at 2.74 and 1 at 2.80 Å)"}, "shortest_distances_of_other_pairs_Å": {"Co–Co": 3.25, "Cu–Cu": 3.25}, "lowest_mixture_of_other_formulas": [{"formula": "ZrCo", "space_group": "Pm-3m", "share_of_atoms": 0.5, "formation_energy_eV_per_atom": -0.318, "structure_is_from": "the Materials Project"}, {"formula": "Zr7Cu10", "space_group": "Cmce", "share_of_atoms": 0.327, "formation_energy_eV_per_atom": -0.183, "structure_is_from": "the Materials Project"}, {"formula": "Zr2Cu", "space_group": "I4/mmm", "share_of_atoms": 0.173, "formation_energy_eV_per_atom": -0.128, "structure_is_from": "the Materials Project"}], "energy_above_that_mixture_meV_per_atom": 44}, "structure": {"cell": {"a": 4.171, "b": 3.255, "c": 10.025}, "sites": [["Zr", "2a", 0, 0, 0], ["Zr", "2b", 0.5, 0, 0.28], ["Co", "2a", 0, 0, 0.7227], ["Cu", "2b", 0.5, 0, 0.5598]], "relaxed_in": "r²SCAN", "before_relaxation": {"source": "a calculated one, made by putting other elements into a structure from the Materials Project or the Crystallography Open Database and relaxing it with the learned potential PET-OMat", "space_group": "Amm2", "cell": {"a": 4.128, "b": 3.294, "c": 10.008}, "sites": [["Zr", "2a", 0, 0, 0], ["Zr", "2b", 0.5, 0, 0.2836], ["Co", "2a", 0, 0, 0.7283], ["Cu", "2b", 0.5, 0, 0.5646]]}}, "notes_on_the_results": {"notes": ["In a separate calculation of its elastic constants at 0 K, a strain lowered the structure's energy, so it came out mechanically unstable. These values are for it undistorted.", "Another structure of this formula, one from OQMD in space group P2_1/m, lies 5 meV per atom below the crystal. That structure has a formation energy of −0.202 eV per atom and 16.8 Å³ per atom, and is listed with 8 atoms in its primitive cell. On its own mesh of k-points, that structure's gap is zero in r²SCAN."]}, "run_times": {"relaxation_and_ground_state": ["The learned potential PET-OMat, first guess at the structure, which DFT may not use (4 atoms): 12 s on 4 vCPUs (AMD EPYC).", "r²SCAN single point, 9 runs: from 7 s (4 atoms, 144 k-points, spin-polarised) to 37 s (8 atoms, 324 k-points, spin-polarised, light settings) on 4 vCPUs (AMD EPYC), summing to 3.3 min.", "r²SCAN single point, 8 runs (spin-polarised): from 14 s (8 atoms, 320 k-points, light settings) to 37 s (8 atoms, 1,536 k-points) on 16 vCPUs (AMD EPYC), summing to 3.4 min.", "r²SCAN relaxation (4 atoms, 576 k-points, spin-polarised, 6 steps): 54 s on 4 vCPUs (Intel Xeon 6975P-C).", "r²SCAN relaxation (4 atoms, 3,072 k-points, spin-polarised, 6 steps): 6 s on one H100 GPU.", "r²SCAN relaxation (8 atoms, 1,536 k-points, spin-polarised, 4 steps): 41 s on 16 vCPUs (AMD EPYC).", "r²SCAN single point with band energies (8 atoms, 1,536 k-points, bands at 262 k-points, spin-polarised): 61 s on 16 vCPUs (AMD EPYC).", "Together these used 99 vCPU-minutes and 6 s of an H100."]}}